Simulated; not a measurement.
{"formula": "SrS", "space_group": "Pm-3m", "property": "orbital make-up of the electronic states", "method": {"name": "r²SCAN, with Löwdin's projections of the states", "program": "our DFT code", "known_error": "In our tests on 61 crystals, our DFT code and VASP agreed within 0.05 eV on a centre and 1 point on a share nine times in ten, but another choice of orbitals often changes a share by 10 to 60% of itself, and typically moves a centre by 0.1 eV, or by 0.3 for an early metal's d and 0.7 for a metal's p."}, "notes": ["Our DFT code projects the states on free atoms' orbitals, made orthogonal by Löwdin's method, and our own script averages over energy, so counts and shares are approximate.", "A shell's centre is the mean energy of the middle 80% of its filled states, over all its element's atoms, and its marks are the means around their 10% and 90% points. Its count includes its share of the bonds, so a formally empty shell has one too.", "Energies are from the valence-band top, and states are counted down to −17 eV. A shell may have gaps between its marks, so its centre is a mean and needn't be a level. Weight in a distant band can pull a mark far out, and the centre too.", "The shares of the highest filled and the lowest empty state are means over any states that are degenerate with them. Those within 0.3 eV can differ, since a flatter band nearby can outweigh that state.", "The rest of the states lies in shells that aren't named, such as most elements' outer s, or in no orbital, as between the atoms. Most metals' empty p shells aren't projected on, so their neighbours' counts and shares take in part of that weight.", "The empty d shell of Sr is projected on for the shares, and not for the counts.", "The d shell of Sr is wide enough to take in part of the neighbours' states, so its weight in the filled states can be too high.", "The remaining notes are on the crystal's structure and ground state.", "A real form can lie above another if it is made at high pressure or temperature. DFT can also misrank two forms, as r²SCAN puts rutile above anatase, and hcp Co above bcc.", "The gap in r²SCAN is typically 20 to 30% too narrow, by our tests."], "structure": {"cell": {"a": 3.652}, "sites": [["Sr", "1a", 0, 0, 0], ["S", "1b", 0.5, 0.5, 0.5]], "relaxed_in": "r²SCAN", "starting_structure": "a calculated one from the Materials Project"}, "values": {"filled_shells": {"S 3p": {"electrons_per_atom": 5.4, "centre_eV": -1.81, "lower_mark_eV": -3.0, "upper_mark_eV": -0.6}}, "shares_within_0.3_eV_of_the_valence_band_top_percent": {"S 3p": 94, "Sr 4d": 5, "the rest": 1}, "shares_within_0.3_eV_of_the_conduction_band_bottom_percent": {"Sr 4d": 93, "S 3p": 2, "the rest": 5}, "shares_of_the_highest_filled_state_percent": {"S 3p": 99, "the rest": 1}, "shares_of_the_lowest_empty_state_percent": {"Sr 4d": 97, "the rest": 3}}, "ground_state": {"method": "r²SCAN", "program": "our DFT code", "energy_above_hull_meV_per_atom": 302, "magnetic_order": "none"}, "notes_on_the_results": {"notes": ["The remaining notes are on the crystal's structure and ground state.", "The crystal lies 302 meV per atom above another structure of this formula, a measured one (COD 7101265) in space group Fm-3m."]}, "run_times": {"this_property": ["Our DFT code, r²SCAN single point with density of states, 2 runs (2 atoms, 7×7×7 k-mesh, 15×15×15 k-mesh for the density of states): 2 s each on 4 vCPUs (AMD EPYC).", "Of these, the runs added for the analysis of the shells (methods run: r²SCAN) used 8 vCPU-seconds.", "Of these, the runs added for the analysis of the band edges (methods run: r²SCAN) used 8 vCPU-seconds.", "A calculation may also rest on runs that weren't added for it."]}}